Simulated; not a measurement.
{"title": "On amorphous HfO₂ with 6.7 F per nm², Hhfac hands one hfac to one Hf atom, and leaves with one of the surface's halogen atoms", "sort": "barrier of a ligand exchange", "process": "A model of a step in thermal atomic layer etching. Materials and reagents are varied systematically, so this pair needn't be a known or workable etch.", "equation": "F* + Hhfac → hfac* + HF", "notation": "A star marks what is bound to the surface. Each gas is the one written molecule, though some would condense or form dimers, as those of Al and Ga do strongly. hfac is hexafluoroacetylacetonate.", "surface": "amorphous HfO₂ with 6.7 F per nm². The reacting atom is one of the top Hf atoms, chosen for its bonds to F. It starts with 5 F and 1 O as neighbours, of which 1 F is terminal. Only paths that hand the ligand to that atom were searched. A deeper search found a form 0.21 eV lower in r²SCAN+rVV10, from which no path was sought.", "series": [{"series": "On fluorides and fluorinated surfaces, Hhfac hands one hfac to a metal atom, and leaves with one of the surface's halogen atoms", "what_changes": "the surface", "here": "amorphous HfO₂ with 6.7 F per nm²"}, {"series": "On surfaces of HfO₂ that end in a halide, Hhfac hands one hfac to a metal atom, and leaves with one of the surface's halogen atoms", "what_changes": "the face or the site", "here": "amorphous HfO₂ with 6.7 F per nm²"}, {"series": "On amorphous HfO₂ with 6.7 F per nm², HL hands one L to one Hf atom, and leaves with one of the surface's halogen atoms", "what_changes": "the ligand L", "here": "hfac"}], "method": {"slab": "The slab was cut from a glass that the learned potential PET-MAD-S 1.6 quenched from the melt, and that r²SCAN+rVV10 relaxed to zero stress. Its lower part is held, and carries three split water molecules. That potential placed the water, and annealed the slab, and r²SCAN+rVV10 then chose among several forms. The top's F atoms took the places of the hydroxyls from four split water molecules. For this record DFT relaxed all but the 49 held atoms of the slab's 97 (Hf₂₈H₆O₅₅F₈), in a periodic cell of 11.05 by 10.82 Å at 92° (1.19 nm²) that is 30 Å high.", "dft": "Plane-wave PAW DFT, with a cutoff of 570 eV (around which the plane waves fade out), the Γ point alone, Gaussian smearing of 0.02 eV and a dipole correction. Each gas is one molecule in a box, at the same cutoff. Structures were converged on r²SCAN+rVV10's own forces, to 0.03 eV/Å unless a doubt says otherwise, by our optimiser, in which a learned potential only chooses the next point. Each energy is then a single point with a search for lower electronic states, magnetic ones included. The values in HSE06-D3(BJ), rev-vdW-DF2, RPBE and ωB97M-V are such single points on r²SCAN+rVV10's structures, and not those methods' own minima or saddles. RPBE has no dispersion term, so can put a state that dispersion binds, as it does a large adsorbed molecule, far too high.", "search": "Paths were searched with the potential PET-MAD (PET-MAD-S 1.6, learned from r²SCAN without spin), with D3(BJ) added. From 22 choices of reacting atoms it relaxed 224 poses with the bonds half made, tried to climb from 43 of them to saddles, and drove the bonds from 20 other starts, and found 16 paths, repeats included. The choices were of these sorts: H goes to a terminal F of the same Hf atom; H goes to a bridging F of the same Hf atom; H goes to a bridging F that isn't bonded to that Hf atom. 3 of the lowest paths were then tried in DFT. The record gives one that runs downhill from the gas if there is one, and otherwise the lowest, preferring those without side reactions. Each saddle has a negative curvature in DFT, and was followed down on both sides. A lower path, or another reaction altogether, may exist. Any barrier between the gas and the path's start wasn't searched for in DFT. Where a path's products lie above its saddle, it was ranked mostly by their energy in the potential. The potential also searched for deeper bound states, from about 30 starts in which the ligand had already passed.", "zero_point_terms": "They are harmonic, from the vibrations of 12 atoms at and around the reacting bonds, with all the others held. None is given for a value whose free molecule isn't wholly among those atoms.", "warnings": "The optimiser's points go through the program's interface for dynamics, which can warn of a trajectory's energy whenever the search jumps to an unrelated structure. A real change of electronic state at a given structure shows against its single point, and is then listed as a doubt."}, "known_errors": ["This sort missed our check against the temperatures at which chlorosilanes begin to exchange Cl for F on fluoride powders, which tests only an order. Over 14 cases, the path's highest point over the free reagent in r²SCAN+rVV10 put 16 of 22 like pairs (73%) in the measured order, where the mark was 75% and chance gives 50%. No other reagent or sort of surface was tested. Si(CH₃)₄, which doesn't react, lay above SiCl₄ on 5 of the 5 fluorides that have both values, where the mark was 5 of 6. No single step's measured barrier was found.", "A search with twice the effort and another seed led DFT to a highest saddle or a product over 0.1 eV lower in 8 of 28 repeated cases (by up to 1.19 eV), and to another sort of outcome in 3. On bare oxides alone, it found a lower one in 4 of 7. A finer k-mesh changed 14 cases' energies by 0.003 eV on average (0.4% of their mean size), and by at most 0.01.", "Molecules and crystals passed our check of the changes between like cases, against measured or tabulated enthalpies, which include the vibrations that these energies lack. r²SCAN+rVV10's mean errors, with their shares of the enthalpies' mean size, were 0.17 eV (5%) for 19 sublimations of halides, 0.10 eV (9%) for 13 gaseous dimers and adducts, 0.31 eV (33%) for 9 gas reactions that each exchange two to four F for Cl (half of it from InF₃ alone) and 0.33 eV (35%) for 4 reactions that form gaseous acetylacetonates. In the first two groups its values mostly lie above the enthalpies. On r²SCAN+rVV10's structures the four shares were 4, 8, 50 and 52% in HSE06-D3(BJ); 11, 10, 39 and 46% in rev-vdW-DF2; 43, 42, 41 and 53% in RPBE; 4, 5, 35 and 24% in ωB97M-V.", "Energies are electronic ones, extrapolated to no smearing, with no zero-point, thermal or entropy terms and no spin–orbit coupling. They hold for this slab and coverage, and the slab's size wasn't varied for this case."], "doubts": ["This is one patch of 1.2 nm² of one glass, whose sites differ from each other and from other patches'.", "Some of these results are doubtful; see the notes after them."], "reacting_bonds": {"site_and_mechanism": "H goes to a terminal F of the same Hf atom", "bonds_to_form": ["O99–Hf55", "H98–F97"], "bonds_to_break": ["H98–O111"], "bonds_free_to_break_or_stay": ["F97–Hf55"]}, "outcome": "One saddle was found on the path. Off this path, a larger rise is the leaving molecule's desorption (with any later settling of the surface), after the exchange, from the most strongly bound state that a separate search found.", "values": [{"quantity": "barrier", "definition": "The energy of the saddle less that of the adsorbed complex. The path itself starts 0.50 eV above the latter, and no barrier between those two was calculated.", "eV": {"r²SCAN+rVV10": 1.05, "HSE06-D3(BJ)": 1.08, "rev-vdW-DF2": 0.98, "RPBE": 0.48, "ωB97M-V": 1.12}, "agreement": "The slab's 4 methods with dispersion span 0.14 eV, or 13% of r²SCAN+rVV10's value.", "zero_point_term_to_add_eV": {"r²SCAN+rVV10": -0.05}}, {"quantity": "saddle's energy from the gas", "definition": "The energy of the saddle less that of the reactants apart. It's negative where the saddle lies below the gas's level.", "eV": {"r²SCAN+rVV10": -0.36, "HSE06-D3(BJ)": -0.18, "rev-vdW-DF2": -0.08, "RPBE": 0.83, "ωB97M-V": -0.34}, "agreement": "The slab's 4 methods with dispersion agree on the sign, and span 0.28 eV, or 78% of r²SCAN+rVV10's value. RPBE, without dispersion, has the opposite sign to r²SCAN+rVV10."}, {"quantity": "reverse barrier", "definition": "The energy of the saddle less that of the path's end.", "eV": {"r²SCAN+rVV10": 0.08, "HSE06-D3(BJ)": 0.08, "rev-vdW-DF2": 0.07, "RPBE": 0.04, "ωB97M-V": 0.13}, "agreement": "The slab's 4 methods with dispersion span 0.06 eV.", "zero_point_term_to_add_eV": {"r²SCAN+rVV10": -0.03}}, {"quantity": "largest rise", "definition": "Each method's own largest rise from one state to a later one, between the reactants and the products, among the path's states that it calculated. In r²SCAN+rVV10 it's from the adsorbed complex to the saddle.", "eV": {"r²SCAN+rVV10": 1.05, "HSE06-D3(BJ)": 1.08, "rev-vdW-DF2": 0.98, "RPBE": 0.83, "ωB97M-V": 1.12}, "agreement": "The slab's 4 methods with dispersion span 0.14 eV, or 13% of r²SCAN+rVV10's value.", "zero_point_term_to_add_eV": {"r²SCAN+rVV10": -0.05}}, {"quantity": "adsorption energy", "definition": "The energy of the adsorbed complex less that of the reactants apart. It's negative where the gas binds, before it reacts. Only places near the reacting sites were searched.", "eV": {"r²SCAN+rVV10": -1.42, "HSE06-D3(BJ)": -1.26, "rev-vdW-DF2": -1.06, "RPBE": 0.34, "ωB97M-V": -1.46}, "agreement": "The slab's 4 methods with dispersion agree on the sign, and span 0.40 eV, or 28% of r²SCAN+rVV10's value. RPBE, without dispersion, has the opposite sign to r²SCAN+rVV10."}, {"quantity": "reaction energy", "definition": "The energy of the products apart less that of the reactants apart. It's negative where the step releases energy. The surface after was relaxed from this path's end, and may not be in its lowest form.", "eV": {"r²SCAN+rVV10": -0.45, "HSE06-D3(BJ)": -0.46, "rev-vdW-DF2": -0.3, "RPBE": 0.2, "ωB97M-V": -0.54}, "agreement": "The slab's 4 methods with dispersion agree on the sign, and span 0.24 eV, or 53% of r²SCAN+rVV10's value. RPBE, without dispersion, has the opposite sign to r²SCAN+rVV10."}, {"quantity": "reaction energy before anything leaves", "definition": "The energy of the path's end less that of the reactants apart.", "eV": {"r²SCAN+rVV10": -0.44, "HSE06-D3(BJ)": -0.26, "rev-vdW-DF2": -0.14, "RPBE": 0.79, "ωB97M-V": -0.47}, "agreement": "The slab's 4 methods with dispersion agree on the sign, and span 0.33 eV, or 75% of r²SCAN+rVV10's value. RPBE, without dispersion, has the opposite sign to r²SCAN+rVV10."}, {"quantity": "desorption energy of what leaves", "definition": "The energy of the products apart less that of the path's end. It includes the surface's relaxation afterwards, and no barrier to it was searched for.", "eV": {"r²SCAN+rVV10": -0.01, "HSE06-D3(BJ)": -0.2, "rev-vdW-DF2": -0.16, "RPBE": -0.59, "ωB97M-V": -0.07}, "agreement": "The slab's 4 methods with dispersion agree on the sign, and span 0.19 eV.", "zero_point_term_to_add_eV": {"r²SCAN+rVV10": -0.08}}, {"quantity": "reaction energy once the surface has settled", "definition": "The same equation's energy, with the surface after in the lowest form that a separate search found for the ligand on that atom. It was relaxed by DFT, at a cutoff of 570 eV throughout, and no path to it was calculated. This record's doubts don't cover that form. It counts from the lower form of the starting surface, and not from the path's own. In that form, 1 of the surface's own O has changed site. That state's energy includes this, on which the methods can differ much. Any moves count from a rebuilt surface, 0.21 eV below the prepared one in r²SCAN+rVV10, in which the Hf atom has 5 F and 1 O as neighbours. An O and an F beside that atom have traded sites. r²SCAN+rVV10 chose those forms, and in rev-vdW-DF2 and RPBE the path's own product is lower.", "eV": {"r²SCAN+rVV10": -0.35, "rev-vdW-DF2": 0.02, "RPBE": 1.34, "HSE06-D3(BJ)": -0.19, "ωB97M-V": -0.5}, "agreement": "The slab's 4 methods with dispersion lie on both sides of zero, and span 0.52 eV, or 149% of r²SCAN+rVV10's value. RPBE, without dispersion, has the opposite sign to r²SCAN+rVV10."}, {"quantity": "energy of the deepest bound state that a separate search found", "definition": "From the reactants apart. The potential proposed it, and DFT relaxed it. The way into it wasn't calculated. In it the exchange is done, and the molecule that is to leave is still adsorbed. It has the bonds Hf55–O99 2.20, Hf55–O111 2.10, Hf74–F97 2.18 and F97–H98 1.03 Å.", "eV": {"r²SCAN+rVV10": -1.66, "HSE06-D3(BJ)": -1.56, "rev-vdW-DF2": -1.32, "RPBE": -0.44, "ωB97M-V": -1.61}, "agreement": "The slab's 4 methods with dispersion agree on the sign, and span 0.34 eV, or 20% of r²SCAN+rVV10's value. RPBE, without dispersion, has the same sign as r²SCAN+rVV10."}, {"quantity": "rise from that state", "definition": "The energy of the leaving gas and the surface after the step, less that state's. It is the leaving molecule's desorption (with any later settling of the surface), after the exchange, from the most strongly bound state that a separate search found. It matters only if the molecule reaches that state. The other values count from the path's own states.", "eV": {"r²SCAN+rVV10": 1.21, "HSE06-D3(BJ)": 1.1, "rev-vdW-DF2": 1.02, "RPBE": 0.64, "ωB97M-V": 1.07}, "agreement": "The slab's 4 methods with dispersion span 0.19 eV, or 16% of r²SCAN+rVV10's value."}], "notes": ["No rate is given, since the barrier or the vibrations that were calculated don't support one."], "states": {"about": "All of these are r²SCAN+rVV10's, unless a key names another method. An atom's number is its place in the cell, and a bonded neighbour is any atom within about 1.3 times the sum of the covalent radii, which at a saddle can be a mere contact. Energies count from the surface before the step, with any arriving gas far away. An imaginary wavenumber is from DFT's curvature along a direction that the optimiser's model gave, so its size is a lower limit. Stiff vibrations are the harmonic ones above 1300 cm⁻¹, of the atoms around the reacting bonds alone. A slab's gap and edges are those of the whole thin slab at its k-points, surface states and underside included, so they aren't the material's own. Where a molecule has no bound empty level, its LUMO is a state of its box. The dipole is the whole cell's, and is positive where its positive end is on top.", "in_order": [{"state": "the surface before the step", "is": "a minimum", "lengths_Å": {"F97–Hf55": 1.89}, "bonded_neighbours_Å": {"Hf55": "F97 1.89, F72 2.06, F96 2.09, F70 2.15, F94 2.16, O81 1.96", "F97": "Hf55 1.89"}, "bader_charges_e": {"Hf55": 2.81, "F97": -0.69}, "gap_eV": {"r²SCAN+rVV10": 4.34, "HSE06-D3(BJ)": 5.45}, "band_edges_from_the_vacuum_eV": {"r²SCAN+rVV10": {"highest_filled": -7.09, "lowest_empty": -2.74}, "HSE06-D3(BJ)": {"highest_filled": -7.78, "lowest_empty": -2.34}}, "dipole_e_Å": -0.4}, {"state": "the arriving gas", "is": "a molecule of C₅H₂O₂F₆", "lengths_Å": {"H98–O111": 1.01}, "stiff_vibrations_per_cm": [1388, 1543, 1665, 2895], "bonded_neighbours_Å": {"H98": "O111 1.01", "O99": "C100 1.23", "O111": "H98 1.01, C106 1.31"}, "bader_charges_e": {"H98": 0.65, "O99": -1.15, "O111": -1.16}, "homo_lumo_gap_eV": {"r²SCAN+rVV10": 3.76, "HSE06-D3(BJ)": 4.67}}, {"state": "the adsorbed complex", "is": "a minimum off the path, the lowest that was found with the gas whole, which may lie at another site", "energy_eV": -1.42, "lengths_Å": {"H98–O111": 0.99, "O99–Hf73": 2.39, "O111–Hf62": 2.99}, "stiff_vibrations_per_cm": [1387, 1460, 1615, 3223], "bonded_neighbours_Å": {"Hf62": "O42 1.99, O78 2.03, O61 2.04, O80 2.13, O53 2.13, O54 2.18", "Hf73": "O59 1.97, O63 2.04, O76 2.12, O66 2.16, O99 2.39, O67 2.52, F77 2.10", "H98": "O111 0.99", "O99": "C100 1.25, Hf73 2.39", "O111": "H98 0.99, C106 1.31"}, "bader_charges_e": {"Hf62": 2.67, "Hf73": 2.74, "H98": 0.66, "O99": -1.21, "O111": -1.17, "sum over the atoms from the gas": -0.01}, "gap_eV": {"r²SCAN+rVV10": 1.76, "HSE06-D3(BJ)": 2.8}, "dipole_e_Å": 0.01, "other_bonds_since_the_reactants": "Hf73–O99 formed"}, {"state": "the path's start", "is": "a minimum", "energy_eV": -0.92, "lengths_Å": {"O99–Hf55": 2.28, "H98–F97": 1.46, "H98–O111": 1.02, "F97–Hf55": 1.98}}, {"state": "the saddle", "is": "a saddle", "energy_eV": -0.36, "lengths_Å": {"O99–Hf55": 2.2, "H98–F97": 0.99, "H98–O111": 1.44, "F97–Hf55": 2.22}, "angles_deg": {"F97–Hf55–O99": 88, "O111–H98–F97": 145, "Hf55–F97–H98": 92}, "imaginary_wavenumber_per_cm": 65, "stiff_vibrations_per_cm": [1474, 1639, 2737], "bonded_neighbours_Å": {"Hf55": "O81 1.95, O99 2.20, O111 2.66, F72 2.07, F96 2.09, F70 2.16, F94 2.16, F97 2.22", "F97": "H98 0.99, Hf55 2.22", "H98": "F97 0.99", "O99": "C100 1.25, Hf55 2.20", "O111": "C106 1.26, Hf55 2.66"}, "bader_charges_e": {"Hf55": 2.83, "F97": -0.74, "H98": 0.74, "O99": -1.22, "O111": -1.24}, "gap_eV": {"r²SCAN+rVV10": 2.43, "HSE06-D3(BJ)": 3.44}, "dipole_e_Å": 0.02}, {"state": "the path's end", "is": "a minimum", "energy_eV": -0.44, "lengths_Å": {"O99–Hf55": 2.28, "H98–F97": 0.95, "H98–O111": 1.72, "F97–Hf55": 2.38}, "stiff_vibrations_per_cm": [1481, 1643, 3574], "bonded_neighbours_Å": {"Hf55": "O81 1.97, O111 2.27, O99 2.28, F96 2.07, F72 2.09, F94 2.13, F70 2.17, F97 2.38", "F97": "H98 0.95, Hf55 2.38", "H98": "F97 0.95", "O99": "C100 1.25, Hf55 2.28", "O111": "C106 1.27, Hf55 2.27"}, "bader_charges_e": {"Hf55": 2.83, "F97": -0.75, "H98": 0.75, "O99": -1.2, "O111": -1.24}, "gap_eV": {"r²SCAN+rVV10": 2.38, "HSE06-D3(BJ)": 3.4}, "dipole_e_Å": 0.15, "other_bonds_since_the_reactants": "Hf55–O111 formed"}, {"state": "the surface after the step", "is": "a minimum", "lengths_Å": {"O99–Hf55": 2.21}, "stiff_vibrations_per_cm": [1461, 1639], "bonded_neighbours_Å": {"Hf55": "O81 1.96, O111 2.10, O99 2.21, F72 2.07, F96 2.10, F70 2.14, F94 2.19", "O99": "C100 1.25, Hf55 2.21", "O111": "C106 1.27, Hf55 2.10"}, "bader_charges_e": {"Hf55": 2.81, "O99": -1.21, "O111": -1.22}, "gap_eV": {"r²SCAN+rVV10": 2.56, "HSE06-D3(BJ)": 3.6}, "band_edges_from_the_vacuum_eV": {"r²SCAN+rVV10": {"highest_filled": -6.54, "lowest_empty": -3.98}, "HSE06-D3(BJ)": {"highest_filled": -7.22, "lowest_empty": -3.62}}, "dipole_e_Å": -0.03, "other_bonds_since_the_reactants": "Hf55–O111 formed"}, {"state": "the leaving gas", "is": "a molecule of HF", "lengths_Å": {"H98–F97": 0.92}, "stiff_vibrations_per_cm": [4093], "bonded_neighbours_Å": {"F97": "H98 0.92", "H98": "F97 0.92"}, "bader_charges_e": {"F97": -0.72, "H98": 0.72}, "homo_lumo_gap_eV": {"r²SCAN+rVV10": 9.74, "HSE06-D3(BJ)": 10.74}}]}, "structures": {"about": "Positions in Å of the reacting groups and the atoms that hold them, with the vacuum along +z. The minima and saddles are r²SCAN+rVV10's. The slab is periodic in its plane, so two bonded atoms may be printed a cell apart.", "the path's start": "Hf55 4.59 5.50 16.87; F70 6.75 5.40 16.82; F72 5.18 3.49 16.88; O81 3.36 5.21 15.40; F94 3.12 7.05 17.11; F96 5.47 7.08 15.77; F97 3.63 4.85 18.48; H98 4.36 4.95 19.75; O99 5.40 6.73 18.61; C100 6.34 6.93 19.38; C101 7.28 8.10 19.01; F102 7.47 8.14 17.67; F103 6.74 9.26 19.37; F104 8.49 8.00 19.57; C105 6.62 6.24 20.58; C106 5.83 5.24 21.09; C107 6.24 4.57 22.41; F108 7.32 5.14 22.95; F109 5.24 4.66 23.30; F110 6.50 3.28 22.20; O111 4.75 4.70 20.66; H112 7.49 6.52 21.15", "the saddle": "Hf55 4.61 5.56 16.93; F70 6.77 5.47 16.86; F72 5.12 3.56 16.83; O81 3.38 5.24 15.46; F94 3.06 7.05 17.14; F96 5.43 7.03 15.70; F97 3.18 4.82 18.46; H98 3.91 4.52 19.06; O99 5.28 7.06 18.40; C100 6.25 7.15 19.19; C101 6.95 8.52 19.12; F102 7.53 8.62 17.90; F103 6.10 9.52 19.26; F104 7.92 8.66 20.03; C105 6.75 6.18 20.05; C106 6.20 4.90 20.05; C107 6.68 3.86 21.08; F108 7.58 4.36 21.93; F109 5.64 3.41 21.78; F110 7.24 2.82 20.45; O111 5.34 4.46 19.24; H112 7.55 6.42 20.73", "the path's end": "Hf55 4.60 5.61 16.96; F70 6.76 5.51 16.88; F72 5.10 3.58 16.85; O81 3.34 5.23 15.49; F94 3.07 7.09 17.16; F96 5.41 6.97 15.61; F97 2.78 4.77 18.24; H98 3.33 4.44 18.93; O99 5.42 7.36 18.15; C100 6.25 7.40 19.08; C101 7.00 8.75 19.19; F102 7.69 8.93 18.04; F103 6.16 9.76 19.34; F104 7.88 8.77 20.20; C105 6.56 6.39 20.00; C106 5.84 5.20 19.95; C107 6.04 4.13 21.02; F108 6.88 4.52 21.99; F109 4.86 3.83 21.59; F110 6.53 3.02 20.46; O111 4.99 4.88 19.07; H112 7.28 6.55 20.78", "the deeper bound state": "Hf55 4.61 5.59 16.87; F70 6.76 5.49 16.83; F72 5.12 3.62 16.82; Hf74 4.55 1.67 15.96; O81 3.35 5.29 15.40; F94 3.07 7.12 17.10; F96 5.48 7.15 15.75; F97 5.50 1.08 17.84; H98 6.33 0.51 17.63; O99 5.28 6.90 18.51; C100 4.71 7.22 19.57; C101 5.34 8.44 20.27; F102 6.63 8.20 20.51; F103 5.24 9.51 19.47; F104 4.74 8.73 21.43; C105 3.60 6.59 20.15; C106 3.08 5.45 19.56; C107 1.91 4.70 20.22; F108 1.52 5.28 21.36; F109 0.87 4.68 19.38; F110 2.26 3.44 20.49; O111 3.47 4.90 18.49; H112 3.19 6.96 21.07"}, "notes_on_the_results": {"doubts": ["The path's start lies 0.50 eV above the adsorbed complex. No path up to it was converged, so a higher saddle may lie there.", "DFT also converged a saddle 0.35 eV lower, on a proposed path that it didn't follow. That may belong to only a part of the step or lead to a poorer product, or the barrier may be that much lower.", "In the adsorbed complex, from which the barrier counts, the gas is bonded to Hf73 and not to the reacting site. It binds there by 1.42 eV in r²SCAN+rVV10, so much of that value may be its release, and not the reaction's own barrier.", "This path leaves the surface 0.11 eV above its lowest form, so its reaction energy, and any rise to its products, overstate what the exchange has to cost from this start."]}, "run_times": ["search for a molecule's low forms with the learned potential OrbMol-v2, 2 runs (2 to 15 atoms): 16 to 82 s each on 8 vCPUs (AMD EPYC).", "search for the step's paths with the learned potential PET-MAD and D3(BJ) (112 atoms): 4,787 s on 16 vCPUs (Intel Xeon).", "r²SCAN+rVV10 relaxation, with the learned potential PET-MAD choosing the steps, 13 runs (97 to 112 atoms): 52 to 239 s each on 16 vCPUs (AMD EPYC, AMD EPYC 9755, Intel Xeon).", "r²SCAN+rVV10 single point, with a search for lower electronic states, 16 runs (97 to 112 atoms): 106 to 378 s each on 16 vCPUs (AMD EPYC, AMD EPYC 9755, Intel Xeon).", "r²SCAN+rVV10 relaxation of a molecule in the DFT code, with the learned potential PET-MAD choosing the steps, 3 runs (2 to 15 atoms): 15 to 44 s each on 8 vCPUs (AMD EPYC).", "r²SCAN+rVV10 single point of a molecule in the DFT code, with a search for lower electronic states, 4 runs (2 to 15 atoms): 14 to 38 s each on 8 vCPUs (AMD EPYC).", "r²SCAN+rVV10 search for saddles and their ends in the DFT code, with the learned potential PET-MAD choosing the steps (112 atoms): 1,233 s on 16 vCPUs (AMD EPYC).", "rev-vdW-DF2 single point of a molecule in the DFT code, with a search for lower electronic states, 3 runs (2 to 15 atoms): 14 to 22 s each on 8 vCPUs (AMD EPYC).", "RPBE single point of a molecule in the DFT code, with a search for lower electronic states, 3 runs (2 to 15 atoms): 8 to 12 s each on 8 vCPUs (AMD EPYC).", "HSE06-D3(BJ) single point of a molecule in the DFT code, with a search for lower electronic states, 2 runs (15 atoms): 17 to 19 s each on one H200.", "ωB97M-V single point of a molecule in the DFT code, with a search for lower electronic states, 2 runs (15 atoms): 18 to 22 s each on one H200.", "HSE06-D3(BJ) single point of a molecule in the DFT code, with a search for lower electronic states, 2 runs (2 atoms): 13 to 19 s each on 8 vCPUs (AMD EPYC).", "ωB97M-V single point of a molecule in the DFT code, with a search for lower electronic states, 2 runs (2 atoms): 36 to 66 s each on 8 vCPUs (AMD EPYC).", "rev-vdW-DF2 single point, with a search for lower electronic states, 4 runs (97 to 112 atoms): 58 to 171 s each on 16 vCPUs (AMD EPYC, AMD EPYC 9755, Intel Xeon).", "RPBE single point, with a search for lower electronic states, 4 runs (97 to 112 atoms): 49 to 106 s each on 16 vCPUs (AMD EPYC, AMD EPYC 9755).", "HSE06-D3(BJ) single point, with a search for lower electronic states, 4 runs (97 to 112 atoms): 20 to 23 s each on one H100.", "ωB97M-V single point, with a search for lower electronic states, 3 runs (97 to 112 atoms): 48 to 52 s each on one H100.", "rev-vdW-DF2 single points on 4 structures in the DFT code, with a search for lower electronic states (112 atoms): 313 s on 16 vCPUs (AMD EPYC).", "RPBE single points on 4 structures in the DFT code, with a search for lower electronic states (112 atoms): 238 s on 16 vCPUs (AMD EPYC).", "HSE06-D3(BJ) single points on 4 structures in the DFT code, with a search for lower electronic states (112 atoms): 85 s on one H100.", "ωB97M-V single points on 4 structures in the DFT code, with a search for lower electronic states (112 atoms): 188 s on one H200.", "r²SCAN+rVV10 force constants by finite differences in the DFT code, 5 runs (97 to 112 atoms): 639 to 1,525 s each on 16 vCPUs (AMD EPYC, Intel Xeon).", "r²SCAN+rVV10 force constants by finite differences in the DFT code, 2 runs (2 to 15 atoms): 41 to 146 s each on 8 vCPUs (AMD EPYC).", "search for bound states with the learned potential PET-MAD and D3(BJ) (112 atoms): 380 s on 16 vCPUs (AMD EPYC).", "search for low forms with the learned potential PET-MAD and D3(BJ), 2 runs (92 to 110 atoms): 1,631 to 3,118 s each on 16 vCPUs (AMD EPYC).", "search for low forms with the learned potential PET-MAD and D3(BJ), 2 runs (92 to 97 atoms): 1,340 to 1,864 s each on 32 vCPUs (AMD EPYC, Intel Xeon).", "ωB97M-V single point, with a search for lower electronic states (110 atoms): 53 s on one H200.", "r²SCAN+rVV10 relaxation of a molecule in the DFT code, with the learned potential OrbMol-v2 choosing the steps, 2 runs (2 to 15 atoms): 12 to 27 s each on 16 vCPUs (AMD EPYC).", "r²SCAN+rVV10 single point of a molecule in the DFT code, with a search for lower electronic states (15 atoms): 29 s on 16 vCPUs (AMD EPYC).", "rev-vdW-DF2 single point of a molecule in the DFT code, with a search for lower electronic states (15 atoms): 20 s on 16 vCPUs (AMD EPYC).", "RPBE single point of a molecule in the DFT code, with a search for lower electronic states (15 atoms): 13 s on 16 vCPUs (AMD EPYC)."]}